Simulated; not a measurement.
{"formula": "K4Fe3F12", "space_group": "C2/m", "property": "band gap", "method": {"name": "HSE06, without phonons or spin–orbit coupling", "program": "dft", "known_error": "In our tests on 44 magnetic insulators of 3d metals, HSE06 missed the measured gap, mostly an edge of absorption, by 0.7 eV on average, and was usually too wide."}, "notes": ["The least direct gap is taken within one spin.", "Coordinates of k are in the reciprocal axes of the conventional cell.", "The remaining notes are on the crystal's structure and ground state.", "r²SCAN+U can choose the wrong magnetic order, or give one to a crystal that really has none.", "With a U, an order of the d orbitals can distort a crystal far more than it really does."], "caution": "The crystal's structure or ground state is in some doubt; see the notes after the results.", "structure": {"cell": {"a": 9.963, "b": 5.758, "c": 9.838, "beta": 109.31}, "sites": [["K", "4i", 0.1392, 0, 0.4152], ["K", "4i", 0.2854, 0, 0.8628], ["Fe", "2a", 0, 0, 0], ["Fe", "4i", 0.42, 0, 0.2568], ["F", "4i", 0.2177, 0, 0.1217], ["F", "4i", 0.3838, 0, 0.6419], ["F", "8j", 0.0438, 0.2611, 0.8792], ["F", "8j", 0.1274, 0.2553, 0.6415]], "relaxed_in": "r²SCAN+U (U = 2.5 eV on Fe)", "starting_structure": "a measured one from the Crystallography Open Database"}, "values": {"band_gap_eV": 2.15, "gap_type": "between opposite spins", "valence_top_at": "zone-boundary point k = (1, 0, −0.5)", "conduction_bottom_at": "zone-boundary point k = (0, 0, 0.5)", "least_direct_gap_eV": 4.29, "least_direct_gap_at": "zone-boundary point k = (1, 0, −0.5)", "sizes_of_the_largest_moments_within_atomic_spheres_μB": {"Fe": 4.04, "F": 0.13}}, "ground_state": {"method": "r²SCAN+U", "program": "dft", "energy_above_hull_meV_per_atom": 0, "band_gap_eV": 1.49, "magnetic_order": "ferrimagnetic", "kind_of_order_is_decided_in_this_method": false}, "notes_on_the_results": {"notes": ["The valence top is in the majority spin, and the conduction bottom in the other.", "The remaining notes are on the crystal's structure and ground state.", "The crystal's structure is within 0.1 Å of space group R-3m.", "The crystal's relaxation began in space group R-3m with 19 atoms in the primitive cell, and didn't keep that symmetry.", "The magnetic order is undecided, since the lowest states are too close to rank with confidence."]}, "run_times": {"this_property": ["HSE06 single point with band energies (19 atoms, 30 k-points, bands at 4 k-points, spin-polarised): 2.0 min on 16 vCPUs (AMD EPYC)."]}}